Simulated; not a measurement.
{"formula": "BiNiO3", "space_group": "P-1", "property": "magnetic ordering temperature, exchange couplings and magnons", "method": {"name": "r²SCAN linear response, with a classical Monte Carlo", "program": "The DFT code and UppASD 6.0.2", "known_error": "On insulators it came within a fifth of the measured ordering temperature for 10 of 16 in our first test, but within a quarter for only 3 of 11 in a second, where it gave 0.5 to 5 times the measured one."}, "notes": ["The spins are turned slightly, with all the electrons free to relax, and the energy is mapped on E = −Σ J e·e over pairs of unit vectors, so a positive J favours parallel spins.", "The response is on a k-mesh of 108 points, with 212 empty bands and a smearing of 0.05 eV.", "The response leaves out the U with which the crystal was relaxed.", "The Curie–Weiss temperature is much rougher than an ordering temperature, and can have the wrong sign where couplings compete.", "A coupling's neighbours are the number of such pairs that an atom of its first site has, on average.", "With the same couplings, quantum spins S would have mean-field and Curie–Weiss temperatures (S + 1)/S times as large as these classical ones.", "For Cr, Mn, Fe and Ni, r²SCAN's couplings are about 1.1 to 1.7 times too strong (judging by Alaei et al., arXiv:2504.15764). Classical spins order too low, which partly hides that in the temperature.", "An element's sites are numbered as they come in the structure.", "The values leave out spin–orbit coupling.", "The remaining notes are on the crystal's structure and ground state.", "The measured crystal that matches it was made under high pressure, and may be only metastable at normal pressure.", "In our tests on oxides of divalent Mn or Ni, the gap in r²SCAN with a U was mostly too narrow, by up to 1.8 eV.", "r²SCAN+U can choose the wrong magnetic order, or give one to a crystal that really has none."], "values": {"curie_temperature_K": 252, "mean_field_temperature_K": 349, "curie_weiss_temperature_K": -337, "model_keeps_the_order": true, "magnon_bandwidth_meV": 106, "mean_spins_with_what_they_induce_μB": {"Ni1": 1.85, "Ni2": 1.86, "Ni3": 1.86, "Ni4": 1.87}, "chief_couplings": [{"pair": "Ni1–Ni3", "distance_Å": 3.86, "neighbours": 2, "spins": "opposed", "J_meV": -13.1}, {"pair": "Ni1–Ni3", "distance_Å": 3.97, "neighbours": 2, "spins": "opposed", "J_meV": -16.7}, {"pair": "Ni2–Ni4", "distance_Å": 3.86, "neighbours": 2, "spins": "opposed", "J_meV": -13.3}, {"pair": "Ni2–Ni4", "distance_Å": 3.97, "neighbours": 2, "spins": "opposed", "J_meV": -17.4}, {"pair": "Ni1–Ni2", "distance_Å": 3.87, "neighbours": 2, "spins": "opposed", "J_meV": -15.5}, {"pair": "Ni3–Ni4", "distance_Å": 3.87, "neighbours": 2, "spins": "opposed", "J_meV": -12.8}]}, "measured": ["The measured magnetic order is antiferromagnetic, on a polycrystal (quoted by Wadati et al., arXiv:cond-mat/0505646, 2005).", "A real order can be non-collinear, or repeat over a longer distance than any of the few arrangements that are calculated.", "Measured: Curie temperature 290 K (perovskite).", "Measured: Curie-Weiss temperature -262 K (perovskite)."], "structure": {"cell": {"a": 5.403, "b": 5.666, "c": 7.735, "alpha": 87.88, "beta": 90.05, "gamma": 88.28}, "sites": [["Bi", "2i", 0.0087, 0.445, 0.2311], ["Bi", "2i", 0.4891, 0.9406, 0.2774], ["Ni", "1a", 0, 0, 0], ["Ni", "1b", 0, 0, 0.5], ["Ni", "1e", 0.5, 0.5, 0], ["Ni", "1h", 0.5, 0.5, 0.5], ["O", "2i", 0.1434, 0.965, 0.7494], ["O", "2i", 0.1658, 0.6719, 0.0306], ["O", "2i", 0.2152, 0.7302, 0.4128], ["O", "2i", 0.3169, 0.1658, 0.086], ["O", "2i", 0.3281, 0.1874, 0.4566], ["O", "2i", 0.3933, 0.422, 0.7589]], "relaxed_in": "r²SCAN+U (U = 2.4 eV on Ni)", "starting_structure": "a measured one from the Crystallography Open Database"}, "ground_state": {"method": "r²SCAN+U", "program": "dft", "energy_above_hull_meV_per_atom": 25, "magnetic_order": "ferrimagnetic"}, "notes_on_the_results": {"notes": ["In this calculation it is an insulator.", "All of one atom's couplings add up to: Ni1 +91.7, Ni2 +94.9, Ni3 +87.8, Ni4 +86.1 meV. In such a sum each counts as positive where it favours this order. The model fades them out between 7 and 14 Å, and each sum is of the faded ones, though the chief couplings are given whole. In the model, parallel spins lie 89 meV per spin above this order, with the structure held.", "In the model this order is stable against every small turn, so no spiral, canting or other order lies lower.", "The magnons are from linear spin-wave theory without anisotropy, and long waves travel at 38 km/s in the fastest direction and 30 in the slowest.", "The remaining notes are on the crystal's structure and ground state.", "Its opposed Ni moments are equal, as in an antiferromagnet, and it counts as ferrimagnetic only because no symmetry relates their sites."]}, "run_times": {"this_property": ["r²SCAN single point (20 atoms, 64 k-points, spin-polarised, light settings): 22 s on 16 vCPUs (Intel Xeon).", "r²SCAN single point with exchange couplings (20 atoms, 108 k-points, spin-polarised): 22 min on 16 vCPUs (AMD EPYC).", "UppASD, classical Heisenberg Monte Carlo temperature scan with the model's ground state and spin waves (4 spins and 376 couplings per cell, supercells of some thousands of spins): 22 s on 16 vCPUs (AMD EPYC).", "Together these used 6.0 vCPU-hours."]}}